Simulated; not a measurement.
{"formula": "La8GaGe2", "space_group": "C2/m", "property": "magnetic ground state among collinear orders", "method": {"name": "r²SCAN", "program": "dft", "known_error": "On metals with no moment on V to Ni or in an f shell in our tests, it told rightly whether a magnet has a net moment or is an antiferromagnet in 4 of 7, gave moments to 7 of 18 that have no magnetic order, and made weak magnets' moments several times too large. Its competing phases and elements may have used any of our builds. Put on one zero, their energies agreed within 0.13 meV per atom in nine of ten, but about one magnetic run in fifty ended in another state."}, "notes": ["The moments are spins alone, and a site's is that within a sphere whose radius is about 0.4 of its atom's shortest bond.", "A label such as La2 counts that element's sites, in the structure's order.", "The polarisation is averaged over about 0.1 eV."], "caution": "Some of these results are doubtful; see the notes after them.", "structure": {"cell": {"a": 18.684, "b": 4.896, "c": 7.916, "beta": 111}, "sites": [["La", "4i", 0.0852, 0, 0.4566], ["La", "4i", 0.1658, 0, 0.9645], ["La", "4i", 0.2935, 0, 0.6801], ["La", "4i", 0.4866, 0, 0.2351], ["Ga", "2a", 0, 0, 0], ["Ge", "4i", 0.3248, 0, 0.3053]], "relaxed_in": "r²SCAN", "starting_structure": "a calculated one from the Alexandria database"}, "values": {"magnetic_order": "ferromagnetic", "kind_of_order_is_decided_in_this_method": true, "net_moment_μB_per_formula_unit": 2.5, "magnetisation_T": 0.086, "site_moments_μB": {"La2": 0.21, "La3": 0.32, "Ge": -0.04}, "spin_polarisation_at_fermi_level_percent": 8, "list_of_orders": [{"order": "parallel spins", "energy_meV_per_magnetic_atom": 0}, {"order": "spins opposed in none of the La3–La3 pairs at 6.34 Å, all of the La2–La2 pairs at 6.42 Å and all of the La2–La3 pairs at 6.94 Å", "energy_meV_per_magnetic_atom": 8.6}, {"order": "spins opposed in all of the La2–La2 pairs at 6.42 Å (0.2 μB on only half of the La)", "energy_meV_per_magnetic_atom": 10.4}]}, "ground_state": {"method": "r²SCAN", "program": "dft", "energy_above_hull_meV_per_atom": 86}, "notes_on_the_results": {"notes": ["By their coarse meshes of k-points, the list's energies can be several meV off.", "DFT often gives a metal weak moments that the real one lacks, so this one's may not be real.", "This is the lowest state found from 25 collinear starts. The list's distances and energies, per magnetic atom, are from rougher runs with fewer k-points, on the structure relaxed from parallel spins. With the two compared states relaxed and with the full k-points, the best other state lies 4.8 meV per magnetic atom higher. The list leaves out further states, from +10.6 up. The atoms that count as magnetic here are half of the La.", "The best other state has relaxed into a structure that differs from the ground state's by a strain of up to 5.0% and shifts of up to 0.14 Å. A start with parallel spins that is relaxed from there reaches no clearly lower form."]}}